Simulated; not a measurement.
{"formula": "BaS2O7", "space_group": "P-1", "property": "point defect", "of": {"defect": "Y on Ba's site", "site_is_one_of": [["Ba", "1a", 0, 0, 0], ["Ba", "1h", 0.5, 0.5, 0.5]]}, "method": {"name": "r²SCAN supercell at one k-point, searched from several starting structures in PBEsol, corrected for its size, and set against HSE06's band edges", "program": "VASP 6.6.1, with our DFT code for the band edges and the permittivity, and pydefect 0.10.1 for the correction"}, "notes": ["Charges from +1 to −1 were calculated, in a supercell of 60 atoms whose images lie 10.8 Å apart. There, at one mean-value k-point, away from Γ, VASP relaxed nine defect structures with PBEsol, and then, with r²SCAN, the best at each charge that the defect held. A relaxation stops, often at its first step in the second functional, once it is predicted to gain under 4 meV more in the first or 8 meV in the second, and that gain is counted. One that runs out of steps may have up to 50 meV left. The size correction (after Kumagai and Oba) uses a static permittivity of 4.4 to 7.7 by axis.", "The remaining notes are on the crystal's structure and ground state.", "The gap in r²SCAN is typically 20 to 30% too narrow, by our tests."], "caution": "Some of these results are doubtful; see the notes after them.", "structure": {"cell": {"a": 5.202, "b": 8.038, "c": 10.257, "alpha": 99.65, "beta": 103.44, "gamma": 108.95}, "sites": [["Ba", "1a", 0, 0, 0], ["Ba", "1h", 0.5, 0.5, 0.5], ["S", "2i", -0.007, 0.6942, 0.2783], ["S", "2i", 0.1703, 0.6917, 0.7803], ["O", "2i", 0.0018, 0.8039, 0.18], ["O", "2i", 0.195, 0.2939, 0.6408], ["O", "2i", -0.1075, 0.7036, 0.7744], ["O", "2i", 0.1736, 0.5161, 0.8345], ["O", "2i", 0.2658, 0.6976, 0.3536], ["O", "2i", 0.2116, 0.6646, 0.6448], ["O", "2i", 0.3993, 0.8399, 0.8903]], "relaxed_in": "r²SCAN", "starting_structure": "a guess, made by putting other elements into another crystal's structure, and relaxing or resizing it with learned potentials"}, "values": {"stable_charges": null, "transition_levels": null, "formation_energy_with_fermi_level_at_valence_band_top_eV": null, "formation_energy_with_fermi_level_in_mid_gap_eV": null}, "ground_state": {"method": "r²SCAN", "program": "our DFT code", "energy_above_hull_meV_per_atom": 14, "magnetic_order": "none"}, "notes_on_the_results": {"notes": ["The band edges are HSE06's, by our DFT code, 7.0 eV apart. Aligned by the mean electrostatic potential, HSE06's valence-band top lies 0.87 eV below r²SCAN's, and its conduction-band bottom 0.26 eV above r²SCAN's, whose gap is 5.89 eV with the supercell's settings. Unless it is said below, a deep level stays put while those edges move, so its depth changes by that edge's shift.", "The defect's levels aren't settled, since at a charge of +1 and −1 the whole cell rearranged.", "These further numbers aren't settled. States at a charge of +1 and −1 aren't counted, since the whole cell rearranged. If they are counted, then by r²SCAN's own states, at +1 and −1, (+1/−1) lies 3.13 eV above the valence-band top. The formation energy in mid-gap is then 1.28 eV, under the conditions of growth that favour the defect most.", "The remaining notes are on the crystal's structure and ground state.", "The crystal's relaxation moved far from the starting structure."], "on_the_method": {"known_error": "Twenty donors' levels were 0.15 eV from measured ones on average, but the seven deeper than 0.1 eV were 0.4 off and the worst 1.4; formation energies were 0.5 eV off for Schottky and Frenkel pairs, nearly all in halides, and a like calculation of neutral oxygen vacancies was 0.8 eV off."}}, "run_times": {"this_property": ["Our DFT code, r²SCAN single point (20 atoms, 30 k-points): 9 s on 4 vCPUs (AMD EPYC).", "Our DFT code, HSE06 single point with band energies (20 atoms, 18 k-points, bands at 3 k-points): 2.8 min on 16 vCPUs (Intel Xeon).", "Our DFT code, r²SCAN single point with band energies (20 atoms, 64 k-points, bands at 4 k-points): 19 s on 16 vCPUs (Intel Xeon).", "Our DFT code, r²SCAN DFPT Γ-point phonons, permittivity and Born charges with their ground state (20 atoms, 30 k-points, further k-points of its own for the field's response): 65 s on 16 vCPUs (AMD EPYC).", "pydefect, finite-size charge corrections, 14 runs: 2 to 3 s each on 4 vCPUs, summing to 34 s.", "Its runs, timed or not, include those on the perfect crystal, and any on an element, but not those behind its hull of competing phases."]}}